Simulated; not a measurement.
{"formula": "Mg2TiRh3", "space_group": "P4/mmm", "property": "plasma frequency and Fermi velocity", "method": {"name": "r²SCAN", "program": "The DFT code and BoltzTraP2 26.3.1", "known_error": "In our tests on 28 metals, its plasma frequencies missed the measured ones by 13% in the median and were mostly too high, most of all in the magnets Fe and FeSn, at 1.7 and 2.6 times the measured."}, "notes": ["BoltzTraP2 interpolated the bands from 528 irreducible k-points. The sums over the Fermi surface are at 300 K, without spin–orbit coupling. The plasma frequency is Drude's, unscreened. All electrons are taken to have one mean free path λ, which isn't calculated. Correlations that make electrons heavier are left out."], "structure": {"cell": {"a": 3.086, "c": 9.266}, "sites": [["Mg", "2g", 0, 0, 0.3377], ["Ti", "1a", 0, 0, 0], ["Rh", "1d", 0.5, 0.5, 0.5], ["Rh", "2h", 0.5, 0.5, 0.1573]], "relaxed_in": "r²SCAN", "starting_structure": "a calculated one from the Open Quantum Materials Database"}, "values": {"plasma_frequency_eV": 4.4, "rms_fermi_velocity_1e5_m_per_s": 5.87, "resistivity_times_mean_free_path_1e-16_ohm_m2": 15.8, "lowest_plasma_frequency_eV": 4.35, "highest_plasma_frequency_eV": 4.43, "resistivity_times_mean_free_path_along_best_axis_1e-16_ohm_m2": 15.5, "resistivity_times_mean_free_path_along_worst_axis_1e-16_ohm_m2": 15.9}, "ground_state": {"method": "r²SCAN", "program": "dft", "energy_above_hull_meV_per_atom": 24, "magnetic_order": "none"}, "notes_on_the_results": {"notes": ["The plasma frequency is 4.43 eV in the ab plane and 4.35 along c, with a root mean square of 4.40. On their own k-mesh, these sums have 0.32 states per eV and atom at the Fermi level.", "The resistivity times λ is 15.9 × 10⁻¹⁶ Ω m² in the ab plane and 15.5 along c, with a harmonic mean of 15.8.", "The remaining notes are on the crystal's structure and ground state.", "The crystal lies 24 meV per atom above another structure of this formula, one from Alexandria in space group Cmmm."]}, "run_times": {"this_property": ["r²SCAN single point with band energies, 4 runs (6 atoms, 486 k-points): from 10 s (bands at 98 k-points) to 22 s (bands at 320 k-points) on 4 vCPUs (AMD EPYC), summing to 67 s.", "r²SCAN single point with band energies (6 atoms, 486 k-points, bands at 528 k-points): 11 s on 16 vCPUs (AMD EPYC).", "BoltzTraP2, band interpolation and Boltzmann transport, 3 runs (6 atoms, 7 bands): from 9 s (98 irreducible k-points) to 13 s (528 irreducible k-points) on 4 vCPUs (AMD EPYC), summing to 33 s.", "Together these used 9.6 vCPU-minutes."]}}